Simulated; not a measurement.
{"formula": "Sr4Au2N", "space_group": "I4/mmm", "property": "plasma frequency and Fermi velocity", "method": {"name": "r²SCAN", "program": "The DFT code and BoltzTraP2 26.3.1", "known_error": "In our tests on 28 metals, its plasma frequencies missed the measured ones by 13% in the median and were mostly too high, most of all in the magnets Fe and FeSn, at 1.7 and 2.6 times the measured."}, "notes": ["BoltzTraP2 interpolated the bands from 244 irreducible k-points. The sums over the Fermi surface are at 300 K, without spin–orbit coupling. The plasma frequency is Drude's, unscreened. All electrons are taken to have one mean free path λ, which isn't calculated. Correlations that make electrons heavier are left out."], "values": {"plasma_frequency_eV": 2.69, "rms_fermi_velocity_1e5_m_per_s": 4.39, "resistivity_times_mean_free_path_1e-16_ohm_m2": 32.6, "lowest_plasma_frequency_eV": 2.36, "highest_plasma_frequency_eV": 2.84, "resistivity_times_mean_free_path_along_best_axis_1e-16_ohm_m2": 31.3, "resistivity_times_mean_free_path_along_worst_axis_1e-16_ohm_m2": 35.6}, "structure": {"cell": {"a": 5.101, "c": 15.848}, "sites": [["Sr", "4c", 0, 0.5, 0], ["Sr", "4e", 0, 0, 0.1659], ["Au", "4e", 0, 0, 0.3662], ["N", "2a", 0, 0, 0]], "relaxed_in": "r²SCAN", "starting_structure": "a calculated one from the Alexandria database"}, "ground_state": {"method": "r²SCAN", "program": "dft", "energy_above_hull_meV_per_atom": 72, "magnetic_order": "none"}, "notes_on_the_results": {"notes": ["The plasma frequency is 2.84 eV in the ab plane and 2.36 along c, with a root mean square of 2.69. On their own k-mesh, these sums have 0.42 states per eV and atom at the Fermi level.", "The resistivity times λ is 31.3 × 10⁻¹⁶ Ω m² in the ab plane and 35.6 along c, with a harmonic mean of 32.6."]}, "run_times": {"this_property": ["r²SCAN single point with band energies, 2 runs (7 atoms, 243 k-points): 14 s (bands at 46 k-points) and 15 s (bands at 100 k-points) on 4 vCPUs (AMD EPYC).", "r²SCAN single point with band energies, 3 runs (7 atoms, 243 k-points): from 8 s (bands at 244 k-points) to 10 s (bands at 320 k-points) on 16 vCPUs (AMD EPYC), summing to 28 s.", "BoltzTraP2, band interpolation and Boltzmann transport, 3 runs (7 atoms, 3 bands): from 3 s (46 irreducible k-points) to 4 s (244 irreducible k-points) on 4 vCPUs (AMD EPYC), summing to 11 s.", "Together these used 10 vCPU-minutes."]}}